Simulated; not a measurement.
{"formula": "Na2CeMnCl8", "space_group": "P2/m", "property": "orbital make-up of the electronic states", "method": {"name": "r²SCAN+U+rVV10 (U = 1.7 eV on Mn), with Löwdin's projections of the states", "program": "our DFT code", "known_error": "In our tests on eleven compounds of Cr to Ni, VASP's U, which acts on other orbitals than our DFT code's, gave the d states 1 to 9 points more of the valence edge, in one made the lowest empty state another band's, and moved the d states' centre up by up to 0.4 eV and the anion's p down by up to 0.6 in the five where those were compared, while another choice of orbitals often changes a share by 10 to 60% of itself."}, "notes": ["Our DFT code projects the states on free atoms' orbitals, made orthogonal by Löwdin's method, and our own script averages over energy, so counts and shares are approximate.", "A shell's centre is the mean energy of the middle 80% of its filled states, over all its element's atoms, and its marks are the means around their 10% and 90% points. Its count includes its share of the bonds, so a formally empty shell has one too.", "Energies are from the valence-band top, and states are counted down to −12 eV, or −17 for Ce 5d and Cl 3p. A shell may have gaps between its marks, so its centre is a mean and needn't be a level. Weight in a distant band can pull a mark far out, and the centre too.", "The U lowers the filled states of the shell that it acts on and raises the empty ones, so these figures depend on its size.", "The shares of the highest filled and the lowest empty state are means over any states that are degenerate with them. Those within 0.3 eV can differ, since a flatter band nearby can outweigh that state.", "The rest of the states lies in shells that aren't named, such as most elements' outer s, or in no orbital, as between the atoms. Most metals' empty p shells aren't projected on, so their neighbours' counts and shares take in part of that weight.", "The d shell of Ce is wide enough to take in part of the neighbours' states, so its weight in the filled states can be too high.", "These states are calculated without spin–orbit coupling, which would split Ce 4f.", "The remaining notes are on the crystal's structure and ground state.", "In our tests on five chlorides and bromides, the gap in r²SCAN with a U was up to 1.5 eV too narrow.", "r²SCAN+U+rVV10 can choose the wrong magnetic order, or give one to a crystal that really has none."], "caution": "The crystal's structure or ground state is in some doubt; see the notes after the results.", "values": {"filled_shells": {"Ce 5d": {"electrons_per_atom": 1.9, "centre_eV": null, "lower_mark_eV": null, "upper_mark_eV": -2.3}, "Ce 4f": {"electrons_per_atom": 1.0, "centre_eV": -1.98, "lower_mark_eV": -2.7, "upper_mark_eV": -0.8}, "Mn 3d": {"electrons_per_atom": 5.2, "centre_eV": -2.93, "lower_mark_eV": -4.0, "upper_mark_eV": -0.7}, "Cl 3p": {"electrons_per_atom": 5.5, "centre_eV": -2.26, "lower_mark_eV": -3.6, "upper_mark_eV": -1.0}}, "shares_within_0.3_eV_of_the_valence_band_top_percent": {"Cl 3p": 54, "Mn 3d": 33, "Ce 4f": 7, "Ce 5d": 2, "the rest": 5}, "shares_within_0.3_eV_of_the_conduction_band_bottom_percent": {"Ce 4f": 96, "Cl 3p": 4}, "shares_of_the_highest_filled_state_percent": {"Cl 3p": 50, "Mn 3d": 30, "Ce 4f": 16, "the rest": 3}, "shares_of_the_lowest_empty_state_percent": {"Ce 4f": 100}, "other_spins_edge_below_the_valence_band_top_eV": 0.74, "other_spins_edge_above_the_conduction_band_bottom_eV": 0.05, "top_and_bottom_have_opposite_spins": false}, "structure": {"cell": {"a": 6.083, "b": 7.981, "c": 6.39, "beta": 93.16}, "sites": [["Na", "2i", 0, 0.2682, 0], ["Ce", "1g", 0.5, 0, 0.5], ["Mn", "1h", 0.5, 0.5, 0.5], ["Cl", "2m", 0.2435, 0, 0.1601], ["Cl", "2n", 0.2609, 0.5, 0.1908], ["Cl", "4o", 0.2691, 0.2498, 0.6523]], "relaxed_in": "r²SCAN+U+rVV10 (U = 1.7 eV on Mn)", "starting_structure": "a calculated one from the Alexandria database"}, "ground_state": {"method": "r²SCAN+U+rVV10", "program": "our DFT code", "energy_above_hull_meV_per_atom": 37, "magnetic_order": "ferromagnetic", "kind_of_order_is_decided_in_this_method": false}, "notes_on_the_results": {"notes": ["Part of Ce 5d lies far down, among the s bands, which pull its lower mark down to −14.7 eV, and can pull its centre too, which comes out at −4.93 eV, so neither is given as a value.", "The remaining notes are on the crystal's structure and ground state.", "The magnetic order is undecided, since the lowest states are too close to rank with confidence.", "The electrons with a U may settle in several states, and this is the lowest that a search found in this cell."]}, "run_times": {"this_property": ["Our DFT code, r²SCAN+U+rVV10 single point with density of states (12 atoms, 100 k-points, 567-point k-mesh for the density of states, spin-polarised): 90 s on 16 vCPUs (Intel Xeon)."]}}